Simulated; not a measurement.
{"formula": "Y3Ta2N6", "space_group": "I4/mmm", "property": "electric field gradients and quadrupole couplings", "method": {"name": "r²SCAN", "program": "dft", "known_error": "In our tests on 74 crystals, 83 quadrupole couplings of various elements lay typically 10% from the measured ones, and within 25% four times in five, though small ones can be far off."}, "notes": ["The gradients are for atoms at rest. Vzz is the tensor's principal value of largest size. A coupling is the size of eQVzz/h, for the isotope's tabulated quadrupole moment Q (Stone, IAEA, INDC(NDS)-0833, 2021). A site's number counts its element's sites in the structure's order.", "Spin–orbit coupling is left out, which can move the gradients at and beside Ta. In our tests it moved some heavy elements' by next to nothing, and Bi's in Bi₂Se₃ by over half."], "caution": "Some of these results are doubtful; see the notes after them.", "values": {"sites": {"Y1": {"Vzz_1e21_V_per_m2": 0.85, "asymmetry": 0.0}, "Y2": {"Vzz_1e21_V_per_m2": -12.2, "asymmetry": 0.0}, "Ta": {"Vzz_1e21_V_per_m2": 39.9, "asymmetry": 0.0, "isotope": "181Ta", "quadrupole_coupling_size_MHz": 3062, "highest_NQR_line_MHz": 656}, "N1": {"Vzz_1e21_V_per_m2": -3.65, "asymmetry": 0.0, "Vzz_axis": "along c (towards a neighbouring Ta)", "isotope": "14N", "quadrupole_coupling_size_MHz": 1.8, "highest_NQR_line_MHz": 1.35}, "N2": {"Vzz_1e21_V_per_m2": -2.3, "asymmetry": 0.95, "Vzz_axis": "at right angles to c (towards a neighbouring Ta)", "isotope": "14N", "quadrupole_coupling_size_MHz": 1.14, "highest_NQR_line_MHz": 1.12}}}, "structure": {"cell": {"a": 3.992, "c": 18.95}, "sites": [["Y", "2a", 0, 0, 0], ["Y", "4e", 0, 0, 0.1793], ["Ta", "4e", 0, 0, 0.399], ["N", "4e", 0, 0, 0.2972], ["N", "8g", 0, 0.5, 0.0834]], "relaxed_in": "r²SCAN", "starting_structure": "a guess, made by putting other elements into another crystal's structure, and relaxing or resizing it with learned potentials"}, "ground_state": {"method": "r²SCAN", "program": "dft", "energy_above_hull_meV_per_atom": 115, "magnetic_order": "none"}, "notes_on_the_results": {"notes": ["By Löwdin's projections, N1's p orbital along the axis of Vzz holds 1.43 electrons, and the two across it 1.39 each on average; N2's p orbital along the axis of Vzz holds 1.45 electrons, and the two across it 1.42 each on average. These counts move charge from anions to cations, so they compare only between sites with like neighbours, and to about 0.03 electron. In our tests an imbalance of under 0.2 electron followed the gradient poorly.", "At Y1, Y2 and Ta, a coarser mesh of k-points may change the gradient by up to a quarter, or by 0.04 × 10²¹ V/m² where it is small.", "Where the asymmetry is near 1, Vzz's sign and axis say little."]}, "run_times": {"this_property": ["r²SCAN single point with electric field gradients (11 atoms, 1,600 k-points): 6 s on 16 vCPUs (AMD EPYC).", "r²SCAN single point with electric field gradients (11 atoms, 675 k-points): 14 s on 4 vCPUs (AMD EPYC).", "r²SCAN single point (11 atoms, 675 k-points): 14 s on 4 vCPUs (AMD EPYC).", "Together these used 3.5 vCPU-minutes."]}}